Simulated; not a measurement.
{"formula": "Sr2SmSbO6", "space_group": "P2_1/c", "property": "electric field gradients and quadrupole couplings", "method": {"name": "r²SCAN", "program": "our DFT code", "known_error": "In our tests on 74 crystals, 83 quadrupole couplings of various elements lay typically 10% from the measured ones, and within 25% four times in five, though small ones can be far off."}, "notes": ["The gradients are for atoms at rest. Vzz is the tensor's principal value of largest size. A coupling is the size of eQVzz/h, for the isotope's tabulated quadrupole moment Q (Stone, IAEA, INDC(NDS)-0833, 2021). A site's number counts its element's sites in the structure's order.", "Spin–orbit coupling is left out, which can move the gradients at and beside Sb. In our tests it moved some heavy elements' by next to nothing, and Bi's in Bi₂Se₃ by over half.", "Any hyperfine field from the 4f moments of Sm is left out.", "The remaining notes are on the crystal's structure and ground state.", "Sm is calculated as trivalent, with its 4f electrons held in the core, so their moment and levels are left out. Its PAW file is pslibrary's, regenerated with an added f projector that was set by agreement with VASP.", "Sm's empty 4f level may really lie below the conduction band, and narrow the gap.", "The gap in r²SCAN is usually too narrow, unless a real 4f level lies inside it.", "The ground state's values with spin–orbit coupling are our DFT code's without it, plus the changes that VASP finds in r²SCAN, since our DFT code can't add it with our PAW files that hold 4f electrons in the core."], "caution": "Some of these results are doubtful; see the notes after them.", "structure": {"cell": {"a": 5.859, "b": 5.948, "c": 10.159, "beta": 124.89}, "sites": [["Sr", "4e", 0.2602, 0.0388, 0.7503], ["Sm", "2a", 0, 0, 0], ["Sb", "2d", 0.5, 0, 0.5], ["O", "4e", 0.1845, 0.0268, 0.2691], ["O", "4e", 0.2714, 0.6933, 0.0429], ["O", "4e", 0.3582, 0.2276, 0.0473]], "relaxed_in": "r²SCAN", "starting_structure": "a calculated one from the Materials Project"}, "values": {"sites": {"Sr": {"Vzz_1e21_V_per_m2": -4.91, "asymmetry": 0.23, "isotope": "87Sr", "quadrupole_coupling_size_MHz": 36.2, "highest_NQR_line_MHz": 6.01}, "Sm": {"Vzz_1e21_V_per_m2": null}, "Sb": {"Vzz_1e21_V_per_m2": 1.03, "asymmetry": 0.97, "Vzz_axis": "at 55° to its shortest bond (to O)", "isotope": "121Sb", "quadrupole_coupling_size_MHz": 13.5, "highest_NQR_line_MHz": 3.59}, "O1": {"Vzz_1e21_V_per_m2": 7.02, "asymmetry": 0.14, "isotope": "17O", "quadrupole_coupling_size_MHz": 4.35, "highest_NQR_line_MHz": 1.3}, "O2": {"Vzz_1e21_V_per_m2": 6.81, "asymmetry": 0.28, "isotope": "17O", "quadrupole_coupling_size_MHz": 4.22, "highest_NQR_line_MHz": 1.25}, "O3": {"Vzz_1e21_V_per_m2": 6.85, "asymmetry": 0.29, "isotope": "17O", "quadrupole_coupling_size_MHz": 4.24, "highest_NQR_line_MHz": 1.25}}}, "ground_state": {"method": "r²SCAN", "program": "our DFT code", "energy_above_hull_meV_per_atom": 0, "magnetic_order_without_4f_moments": "none"}, "notes_on_the_results": {"notes": ["In 10²¹ V/m², Vzz comes out as +2.89 (asymmetry 0.22) at Sm. That isn't given as a value, since the 4f electrons are frozen as a round shell, which leaves out their own gradient.", "By Löwdin's projections, Sb's p orbital along the axis of Vzz holds 0.59 electrons, and the two across it 0.60 each on average. These counts move charge from anions to cations, so they compare only between sites with like neighbours, and to about 0.03 electron. In our tests an imbalance of under 0.2 electron followed the gradient poorly.", "Where the asymmetry is near 1, Vzz's sign and axis say little.", "The remaining notes are on the crystal's structure and ground state.", "Learned potentials relaxed some other structures of this formula and put them higher, and DFT didn't calculate them, so one may still be lower."]}, "run_times": {"this_property": ["Our DFT code, r²SCAN single point with electric field gradients (20 atoms, 140 k-points): 11 s on 16 vCPUs (AMD EPYC).", "Our DFT code, r²SCAN single point (20 atoms, 140 k-points): 13 s on 16 vCPUs (AMD EPYC).", "Together these used 6.4 vCPU-minutes."]}}